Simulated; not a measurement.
{"formula": "Nb2WS6", "space_group": "C2/m", "property": "optical response and colour of a metal", "method": {"name": "r²SCAN+rVV10", "program": "dft", "known_error": "In our tests on 21 metals, its reflectance near 633 nm missed the measured one by 4 percentage points in the median, but by 19 to 28 in copper, TiN and AuAl₂, and in an earlier test by 38 in VN."}, "notes": ["The spectrum is that of independent particles, without local fields or spin–orbit coupling. The free electrons' damping isn't calculated, but taken as 0.1 eV. The transitions between bands are smeared by 0.1 eV, and their lifetimes, which would smooth peaks and dips, are left out.", "A reflectance is a flat surface's at normal incidence, and the colour is that of its mirror reflection in daylight. They and ε are means over polarisations. The film is free-standing and has that mean ε, and the sunlight is AM1.5G. The sphere is far smaller than the wavelength, and a value for a range is a mean over photon energy. The dip is the lowest clear local minimum from 390 to 750 nm, and its place is only rough.", "Local fields would change ε most for light polarised perpendicular to its layers.", "The lowest plasmon is taken as the first energy at which ε₁ rises through zero with an ε₂ under 2, or under 5 if that zero is sharp. The strongest peak of energy loss can lie far higher. Over 8 eV ε₁ often grazes zero, so the plasmon can be many eV wide, and another zero could have counted. Its energy hasn't been tested against measurement."], "structure": {"cell": {"a": 15.616, "b": 3.354, "c": 7.097, "beta": 109.64}, "sites": [["W", "2a", 0, 0, 0], ["Nb", "4i", 0.35, 0, 0.7007], ["S", "4i", 0.1667, 0, 0.0685], ["S", "4i", 0.172, 0, 0.5699], ["S", "4i", 0.5088, 0, 0.7547]], "relaxed_in": "r²SCAN+rVV10", "starting_structure": "a guess, made by putting other elements into a known structure and scaling its cell"}, "values": {"unscreened_plasma_energy_of_free_electrons_eV": 1.83, "least_unscreened_plasma_energy_over_polarisations_eV": 1.02, "polarisation_of_plasmon_and_onset": "in the direction in which the crystal conducts best", "lowest_plasmon_eV": 21.79, "interband_onset_eV": null, "reflectance_percent": {"450 nm": 35, "550 nm": 44, "633 nm": 42, "650 nm": 42}, "permittivity_at_633_nm": {"ε1": 7.9, "ε2": 15}, "dip_in_reflectance": {"wavelength_nm": 410, "reflectance_percent": 22}, "interband_ε2": {"0.5 eV": 13, "0.75 eV": 8.9, "1 eV": 8.2, "1.25 eV": 9.6, "1.5 eV": 8.5, "2 eV": 15, "3 eV": 3.5, "5 eV": 10}, "colour_CIELAB": {"L*": 72, "a*": -7, "b*": 10, "C*": 12}, "sunlight_absorbed_by_an_opaque_piece_percent": 61, "daylight_through_a_10_nm_film_percent": 32, "width_of_hyperbolic_range_eV": 0.22, "absorption_of_a_small_sphere_in_water_um2_per_um3": {"400 to 700 nm": 17, "700 to 1350 nm": 4.7}, "mean_interband_ε2_from_800_to_2500_nm": 9.1}, "ground_state": {"method": "r²SCAN+rVV10", "program": "dft", "energy_above_hull_meV_per_atom": 113, "magnetic_order": "none"}, "notes_on_the_results": {"notes": ["The free electrons' plasma energy is 1.83 eV (2.6 along b, 1.4 nearly perpendicular to the ab plane and 1.0 at 3° from a). The plasmon is given for light polarised in the direction in which the crystal conducts best. That polarisation's ε₁ first rises through zero at 1.00 eV, but with an ε₂ of 11 that is too damped to count as a plasmon. The lowest zero that is sharp, or has little loss, is the plasmon at 21.79 eV.", "Up to 8 eV, the mean ε₂ of the transitions between bands has local peaks of 16 at 2.1 eV and 12 at 5.9 eV. For light polarised in the direction in which the crystal conducts best, the ε₂ of the transitions between bands is already over 1 at 0.3 eV, the lowest energy that is looked at, so no onset is given. A clear window, in which it stays under 1 just above the plasmon, is looked for only where the plasmon lies under 5 eV.", "At 633 nm, by axis, ε is 1.9 + 17i along b, 7.9 + 3.7i at 34° from a and 14 + 25i at 54° from c. Depending on the polarisation, the reflectance runs from 26 to 52%, a contrast of 27 points by the unrounded values.", "Between 0.5 and 5 eV, a small sphere of it in water absorbs with its most prominent peak at 2.77 eV, where its cross-section for each volume is 35 μm² per μm³ and ε is −2.7 + 5.4i for the polarisation that absorbs most. The sphere's plasmon needs ε₁ near −3.5 and a small ε₂.", "From 0.54 eV to 0.76 eV the crystal is hyperbolic: ε₁ is negative for one polarisation and positive for another, and in both larger in size than ε₂. The loss matters least at 0.68 eV, where ε is −21 + 14i along b and 15 + 10i at 45° from a. Its lower end is set by the positive ε₁, and just beyond it ε is 11 + 11i at 37° from a. Its upper end is set by the negative ε₁, and just beyond it ε is −12 + 13i along b."]}, "run_times": {"this_property": ["r²SCAN+rVV10 single point with independent-particle optics (9 atoms, 405 k-points, 106 bands, k·p interpolation between the k-points): 27 s on 16 vCPUs (AMD EPYC)."]}}